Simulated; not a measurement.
{"formula": "SrFeAl11", "space_group": "C2/m", "property": "magnetic moments under pressure", "method": {"name": "r²SCAN, from cells of slightly less and more volume with the shape and atoms relaxed, at 0 K", "program": "dft", "known_error": "In our tests of r²SCAN on three strongly magnetic metals, the net moment's fall with pressure was within 12% of the measured one in two of them, but three times too small in YFe₂, and in 29 crystals whose d ln m/d ln V was 1 or more, another meta-GGA found no magnetic order in half, and typically differed by a factor of two in the rest."}, "notes": ["The remaining notes are on the crystal's structure and ground state.", "r²SCAN puts the magnetic metals Cr, Fe and Co too low in energy beside many of their compounds, so one that has been made can seem unstable, most of all where that element is among its competing phases.", "r²SCAN can give a metal moments that are too large, or that the real one lacks, and can choose the wrong order."], "values": {"log_moment_slope_with_log_volume": 2.09, "hydrostatic_bulk_modulus_GPa": 74.9}, "structure": {"cell": {"a": 5.189, "b": 12.771, "c": 7.167, "beta": 110.03}, "sites": [["Sr", "2a", 0, 0, 0], ["Fe", "2d", 0, 0.5, 0.5], ["Al", "2c", 0, 0, 0.5], ["Al", "4e", 0.25, 0.25, 0], ["Al", "8j", 0.1082, 0.3894, 0.2367], ["Al", "8j", 0.1887, 0.1738, 0.3613]], "relaxed_in": "r²SCAN", "starting_structure": "a calculated one from the Alexandria database"}, "ground_state": {"method": "r²SCAN", "program": "dft", "energy_above_hull_meV_per_atom": 59, "magnetic_order": "antiferromagnetic"}, "notes_on_the_results": {"notes": ["With 2% less and more volume (steps of 0.02 in ln V), and the shape and atoms relaxed, in the same magnetic order, the pressure changes by +1.57 and −1.42 GPa, which is a bulk modulus of 74.9 GPa. Each 1% of volume changes a by 0.24%, b by 0.23% and c by 0.49%, and the angles too.", "The integral of the spin density's size, which is 0.23 μB per atom, changes by −4.38% when squeezed and by +4.00% when stretched, so d ln m/d ln V is 2.09."]}, "run_times": {"this_property": ["r²SCAN relaxation in a fixed cell, 7 runs (26 atoms, 192 k-points, spin-polarised): from 30 s (2 steps) to 87 s (3 steps) on 16 vCPUs, summing to 7.9 min."]}}